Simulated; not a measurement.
{"formula": "AgCuF4", "space_group": "I4/mcm", "property": "magnetic ground state among collinear orders", "method": {"name": "r²SCAN+U (U = 3 eV on Cu)", "program": "dft", "known_error": "It can choose the wrong order, or give one to a crystal that really has none, and on three antiferromagnets of divalent Cu in our tests, r²SCAN with a U made the strongest coupling 1.3 to 1.9 times the measured one. Its competing phases and elements may have used any of our builds. Put on one zero, their energies agreed within 0.13 meV per atom in nine of ten, but about one magnetic run in fifty ended in another state."}, "notes": ["The moments are spins alone, and a site's is that within a sphere whose radius is about 0.4 of its atom's shortest bond.", "The polarisation is averaged over about 0.1 eV, and is negative since it favours the spin of the negative moments."], "caution": "Some of these results are doubtful; see the notes after them.", "structure": {"cell": {"a": 5.32, "c": 10.309}, "sites": [["Ag", "4a", 0, 0, 0.25], ["Cu", "4d", 0, 0.5, 0], ["F", "16l", 0.1808, 0.6808, 0.1253]], "relaxed_in": "r²SCAN+U (U = 3 eV on Cu)", "starting_structure": "a calculated one from the Open Quantum Materials Database"}, "values": {"magnetic_order": "ferrimagnetic", "kind_of_order_is_decided_in_this_method": false, "net_moment_μB_per_formula_unit": 0.0, "site_moments_μB": {"Ag": 0.51, "Cu": -0.69, "F": 0.04}, "spin_polarisation_at_fermi_level_percent": -100, "whole_band_gap_of_the_insulating_spin_eV": 2.74, "list_of_orders": [{"order": "the ground state's order (spins opposed in all of the Ag–Cu pairs at 3.70 Å, none of the Cu–Cu pairs at 3.76 Å and none of the Ag–Ag pairs at 5.15 Å)", "energy_meV_per_magnetic_atom": 0}, {"order": "spins opposed in half of the Ag–Cu pairs at 3.70 Å, all of the Cu–Cu pairs at 3.76 Å and none of the Ag–Ag pairs at 5.15 Å", "energy_meV_per_magnetic_atom": 4.2}, {"order": "spins opposed in half of the Ag–Cu pairs at 3.70 Å, none of the Cu–Cu pairs at 3.76 Å and all of the Ag–Ag pairs at 5.15 Å", "energy_meV_per_magnetic_atom": 13.7}]}, "ground_state": {"method": "r²SCAN+U", "program": "dft", "energy_above_hull_meV_per_atom": 93}, "notes_on_the_results": {"notes": ["By their coarse meshes of k-points, the list's energies can be several meV off.", "The magnetic order is undecided, since the lowest states are too close to rank with confidence. One of them has a net moment of 1.0 μB per formula unit, and the values are for another. Spins are opposed in all of the Ag–Cu pairs at 3.70 Å and in none of the Ag–Ag pairs at 3.76 Å.", "This is the lowest state found from 11 collinear starts. The list's distances and energies, per Ag or Cu atom, are from rougher runs with fewer k-points, on the structure relaxed from parallel spins. Some spins of a parallel start turned over by themselves, so there is no relaxed parallel state to compare with. The list leaves out further states, from +14.8 up.", "The electrons with a U may settle in several states, and this is the lowest that a search found in this cell.", "It is a half-metal, with its gap in the spin of the positive moments.", "The crystal comes out as a metal with its U, which suits insulators: a U favours moments, and an order of charges or orbitals that would open a gap can be missed."]}}